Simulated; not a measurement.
{"formula": "Fe2Al", "space_group": "I4_1/amd", "property": "relaxed structure and formation energy", "method": {"name": "r²SCAN", "program": "dft", "known_error": "On magnetic metals in our tests, it missed measured formation enthalpies by 0.08 eV per atom and volumes by 2% on average. Its competing phases and elements may have used any of our builds. Put on one zero, their energies agreed within 0.13 meV per atom in nine of ten, but about one magnetic run in fifty ended in another state."}, "notes": ["A learned potential took the relaxation's first steps, and DFT finished it. No distortion of lower symmetry was looked for, except any that an order of spins or orbitals brings, so the crystal may be unstable against one.", "The hull is built from a list of measured and predicted phases of these elements, in the same method. Most of those were relaxed by a learned potential and then loosely by DFT, which in a few left the potential's cell as it was.", "In our tests the cohesive energies of 22 transition metals missed by 0.4 eV per atom on average, and a compound carries its elements' errors in proportion.", "The states at the Fermi level are averaged over about 0.1 eV.", "A label such as Fe1 counts that element's sites, in the structure's order.", "The formation energy is relative to ferromagnetic bcc Fe and fcc Al.", "r²SCAN puts the magnetic metals Cr, Fe and Co too low in energy beside many of their compounds, so one that has been made can seem unstable, most of all where that element is among its competing phases. In our tests, the formation energies of CoSb, Co₂P, Zr₂Co, HfCo₂, FeGe, FeSi and Cr₃Si lay about 0.1 to 0.2 eV per atom above measured ones, but those of Pt's alloys with Cr or Fe (CrPt₃, FePt, FePt₃ and Fe₃Pt) lay about as far below.", "r²SCAN can give a metal moments that are too large, or that the real one lacks, and can choose the wrong order."], "caution": "Some of these results are doubtful; see the notes after them.", "values": {"formation_energy_eV_per_atom": -0.179, "energy_above_hull_meV_per_atom": 48, "cohesive_energy_eV_per_atom": 4.49, "band_gap_eV": 0.0, "states_at_fermi_level_per_eV_per_atom": 0.47, "unenhanced_sommerfeld_coefficient_mJ_per_K2_per_mol_of_atoms": 1.11, "density_g_per_cm3": 6.16, "volume_Å3_per_atom": 12.46, "magnetic_order": "ferromagnetic", "kind_of_order_is_decided_in_this_method": true, "net_moment_μB_per_formula_unit": 4.97, "dimensions_of_bonding": 3, "is_polar": false, "nearest_neighbours_Å": {"Fe–Al": 2.57, "Fe–Fe": 2.57}, "neighbours": {"Fe1": "8 Fe (4 at 2.57, 2 at 2.62 and 2 at 2.63 Å) and 4 Al (2 at 2.58 and 2 at 2.59 Å) [cuboctahedron]", "Fe2": "6 Al (4 at 2.57 and 2 at 2.66 Å) and 6 Fe (2 at 2.61, 2 at 2.62 and 2 at 2.63 Å) [cuboctahedron]", "Al": "10 Fe at 2.57 to 2.66 Å and 2 Al at 2.70 Å [cuboctahedron]"}, "lowest_mixture_of_other_formulas": [{"formula": "Fe3Al", "space_group": "R-3m", "share_of_atoms": 0.741, "formation_energy_eV_per_atom": -0.188, "structure_is_from": "our own calculations"}, {"formula": "Fe3Al4", "space_group": "C2/m", "share_of_atoms": 0.259, "formation_energy_eV_per_atom": -0.251, "structure_is_by_analogy": true}], "energy_above_that_mixture_meV_per_atom": 25}, "structure": {"origin_choice": 2, "cell": {"a": 3.633, "c": 22.664}, "sites": [["Fe", "8e", 0, 0.25, 0.1253], ["Fe", "8e", 0, 0.25, 0.2915], ["Al", "8e", 0, 0.25, 0.7941]], "relaxed_in": "r²SCAN", "before_relaxation": {"source": "a calculated one from the Alexandria database", "space_group": "I4_1/amd", "origin_choice": 2, "cell": {"a": 3.61, "c": 22.647}, "sites": [["Fe", "8e", 0, 0.25, 0.1251], ["Fe", "8e", 0, 0.25, 0.2917], ["Al", "8e", 0, 0.25, 0.7947]]}}, "notes_on_the_results": {"notes": ["In a separate calculation of its elastic constants at 0 K, a strain lowered the structure's energy, so it came out mechanically unstable. These values are for it undistorted.", "The crystal lies 48 meV per atom above another structure of this formula, one from Alexandria in space group P-3m1. That structure has a formation energy of −0.227 eV per atom and 12.3 Å³ per atom, and is listed with 3 atoms in its primitive cell. On its own mesh of k-points, that structure's gap is zero in r²SCAN."]}, "run_times": {"relaxation_and_ground_state": ["The learned potential PET-OMat, first guess at the structure, which DFT may not use (12 atoms): 8 s on 4 vCPUs (AMD EPYC).", "r²SCAN single point, 11 runs (12 atoms): from 8 s (81 k-points, spin-polarised) to 27 s (288 k-points, spin-polarised, light settings) on 4 vCPUs (AMD EPYC), summing to 3.5 min.", "r²SCAN single point, 8 runs (spin-polarised): from 11 s (12 atoms, 675 k-points) to 23 s (48 atoms, 72 k-points, light settings) on 16 vCPUs (AMD EPYC), summing to 2.1 min.", "r²SCAN relaxation, 5 runs (spin-polarised): from 12 s (12 atoms, 256 k-points, 6 steps) to 33 s (24 atoms, 128 k-points, 6 steps) on 16 vCPUs (AMD EPYC), summing to 90 s.", "r²SCAN single point with band energies (12 atoms, 675 k-points, bands at 157 k-points, spin-polarised): 24 s on 16 vCPUs (AMD EPYC).", "Together these used 78 vCPU-minutes."]}}